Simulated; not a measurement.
{"material": "amorphous Sr₃₉Al₃₃Sc₁₉Si₉ oxide", "family": "silicate, aluminate and oxynitride glasses", "design": {"Al": 33, "Mg": 0, "Sr": 39, "La": 0, "Y": 0, "Sc": 19, "Ta": 0, "Ti": 0, "nitrogen": 0}, "nominal_atomic_percent": {"Sr": 16.6, "Al": 14.04, "Sc": 8.09, "Si": 3.83, "O": 57.45}, "method": "A learned potential (a NEP fitted to r²SCAN) cooled 16 melts of about 398 atoms from 3328 K at 7 K/ps in LAMMPS. Anions were kept from pairing in the melts, and any percentage of N in the name is of the anions. The densities and neighbours are the potential's, at 300 K, over the 16 that stayed amorphous. The mean coordination counts the anions around a cation, which lie within 2.4 Å of Al, 2.75 Å of Sc, 2.1 Å of Si and 3.3 Å of Sr. The neighbours are counted in the same way. The rest are means over small cells, which the potential quenched faster. r²SCAN in the DFT code relaxed the atoms without spin, in a cell whose volume the potential had set, and HSE06 was run on the result. A gap lies between a cell's highest filled and lowest empty levels at Γ, so tail and defect states count. The formation energy is from the elements' crystals and O₂ and N₂ molecules, with no correction. The quench is many orders of magnitude faster than any real melt's, and the glass has no hydrogen or pores, so a deposited film may be denser or lighter. This composition may crystallise or unmix when it is really melted.", "check_against_measurements": {"summary": "This method's density was compared with 56 measurements on bulk silicate, aluminate and oxynitride glasses, of which 23 were new after the potential's last refit. It was 4% low on average and 11% low at worst, in the only glass with Ta, and a change between two glasses was off by 3.7% (root mean square). Only one glass had Ti, and every one with nitrogen also had Mg, Sr, Sc, Y or La. The number density is the same quantity over the known mean mass, so it has the same errors. No deposited film was compared, and nor was any gap, formation energy or coordination number.", "properties": {"density": {"bar": "met", "least_change_taken_as_resolved": "8%"}, "number density": {"bar": "met", "least_change_taken_as_resolved": "8%"}}}, "density_g_per_cm3": {"mean": 3.647, "standard_error": 0.006}, "atoms_per_nm3": {"mean": 68.149, "standard_error": 0.119}, "mean_coordination": {"mean": 5.366, "standard_error": 0.015}, "formation_energy_ev_per_atom": {"mean": -3.269, "standard_error": 0.005}, "r2scan_gap_ev": {"mean": 3.951, "standard_error": 0.058}, "hse06_gap_ev": {"mean": 4.958, "standard_error": 0.056}, "each_glass_density_g_per_cm3": [3.657, 3.619, 3.612, 3.656, 3.68, 3.638, 3.658, 3.679, 3.659, 3.612, 3.65, 3.648, 3.677, 3.608, 3.63, 3.669], "neighbours": {"Al": {"O": {"number": 4.037, "distance_angstrom": 1.774}}, "Sc": {"O": {"number": 5.335, "distance_angstrom": 2.131}}, "Si": {"O": {"number": 4.0, "distance_angstrom": 1.641}}, "Sr": {"O": {"number": 6.823, "distance_angstrom": 2.671}}}, "small_cells": {"asked": 6, "relaxed": 6, "with_hse06": 6, "whose_relaxation_ended_early": 0, "with_crystalline_order": 0}, "run_times": ["a learned potential's quench at 7 K/ps in LAMMPS, 4 melts to a run, 4 runs (397 to 400 atoms): 3,093 to 3,905 s each on 4 vCPUs (AMD EPYC).", "a learned potential's quench of 6 small cells in LAMMPS (80 atoms): 188 s on 4 vCPUs (AMD EPYC).", "r²SCAN relaxation, 6 runs (80 to 82 atoms): 29 to 87 s each on 16 vCPUs (AMD EPYC, Intel Xeon).", "r²SCAN single point, 6 runs (80 to 82 atoms): 7 to 13 s each on 16 vCPUs (Intel Xeon).", "HSE06 single point, 6 runs (80 to 82 atoms): 30 to 61 s each on 16 vCPUs (Intel Xeon)."]}